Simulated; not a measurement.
{"formula": "K2PbPuTe4", "space_group": "P2/m", "property": "relaxed structure and formation energy", "method": {"name": "r²SCAN+rVV10", "program": "dft", "known_error": "On compounds of Pa to Cm in our tests, with or without rVV10, it missed over 50 measured formation enthalpies by 0.07 to 0.08 eV per atom and 147 volumes by 2.2% on average."}, "notes": ["A learned potential took the relaxation's first steps, and DFT finished it. No distortion of lower symmetry was looked for, except any that an order of spins or orbitals brings, so the crystal may be unstable against one.", "The values with spin–orbit coupling rest on a further run, with no atom moved and the spins started along c. All the others leave it out. With Pa to Cm we haven't tested the coupling's effect on the formation energy against measurement, and it can differ much between functionals and between programs.", "The hull is built from a list of measured and predicted phases of these elements, in the same method. Most of those were relaxed by a learned potential and then loosely by DFT, which in a few left the potential's cell as it was.", "In our tests the cohesive energies of Th to Cm missed by up to 1 eV per atom.", "Without spin–orbit coupling, which lowers free atoms of Tl, Pb, Bi and Po, the cohesive energy is too high.", "The density takes Pu's mass number as 244.", "A label such as K1 counts that element's sites, in the structure's order.", "The formation energy is relative to bcc K, fcc Pb, distorted δ-Pu (not its usual form, antiferromagnetic in r²SCAN+rVV10, unlike the real metal) and trigonal Te.", "Our list of phases has no other structure of this formula, so none was compared.", "A partly filled 5f shell has several states in r²SCAN, and a calculation can end in one that is up to 0.1 eV per atom above the lowest, with another gap and another ranking of the magnetic orders.", "The moments on plutonium are the spins alone, without the orbital moment, which opposes the spin and is usually as large or larger. The real moments on plutonium, and their order, may be quite different, or they may vanish. With five 5f electrons plutonium's real moment is about 1 μB at most, and with six it is zero, so a larger spin here doesn't mean a larger real moment.", "Plutonium has no stable isotope, so this crystal is radioactive.", "Its gap is called direct or indirect in the zone of the magnetic cell, which is twice as large as the crystal's primitive cell and folds its bands.", "Without spin–orbit coupling, the gap in r²SCAN+rVV10 of a compound of Pb, Bi or Po can be far wider than the real one, as it is in PbTe and Bi₂Te₃.", "r²SCAN+rVV10 can choose the wrong magnetic order, or give one to a crystal that really has none."], "values": {"formation_energy_eV_per_atom": -1.08, "energy_above_hull_meV_per_atom": 24, "cohesive_energy_eV_per_atom": 3.41, "band_gap_eV": 0.34, "gap_is_direct": false, "least_direct_gap_eV": 0.41, "density_g_per_cm3": 5.87, "volume_Å3_per_atom": 36.74, "magnetic_order": "antiferromagnetic", "kind_of_order_is_decided_in_this_method": true, "net_moment_μB_per_formula_unit": 0.0, "formation_energy_with_spin_orbit_eV_per_atom": -1.059, "band_gap_with_spin_orbit_eV": 0.25, "dimensions_of_bonding": 3, "is_polar": false, "nearest_neighbours_Å": {"Pu–Te": 3.04, "Pb–Te": 3.22, "K–Te": 3.44}, "neighbours": {"K1": "6 Te (4 at 3.57 and 2 at 3.60 Å) [KTe₆ octahedron, angles 80 to 100°]", "K2": "6 Te (2 at 3.44 and 4 at 3.46 Å) [KTe₆ octahedron, angles 79 to 101°]", "Pb": "6 Te (2 at 3.22 and 4 at 3.23 Å) [PbTe₆ octahedron, angles 84 to 96°]", "Pu": "6 Te (2 at 3.04 and 4 at 3.11 Å) [PuTe₆ octahedron, angles 85 to 95°]", "Te1": "1 Pu at 3.04 Å, 2 Pb at 3.23 Å and 3 K (2 at 3.46 and 1 at 3.60 Å)", "Te2": "2 Pu at 3.11 Å, 1 Pb at 3.22 Å and 3 K (1 at 3.44 and 2 at 3.57 Å)"}, "lowest_mixture_of_other_formulas": [{"formula": "KPuTe2", "space_group": "R-3m", "share_of_atoms": 0.5, "formation_energy_eV_per_atom": -1.457, "structure_is_from": "Alexandria"}, {"formula": "K2Te2", "space_group": "Pbam", "share_of_atoms": 0.25, "formation_energy_eV_per_atom": -1.014, "structure_is_by_analogy": true}, {"formula": "PbTe", "space_group": "Fm-3m", "share_of_atoms": 0.25, "formation_energy_eV_per_atom": -0.489, "structure_is_from": "the Materials Project"}], "energy_above_that_mixture_meV_per_atom": 24}, "structure": {"cell": {"a": 7.984, "b": 4.586, "c": 8.437, "beta": 107.91}, "sites": [["K", "1a", 0, 0, 0], ["K", "1e", 0.5, 0.5, 0], ["Pb", "1f", 0, 0.5, 0.5], ["Pu", "1g", 0.5, 0, 0.5], ["Te", "2m", 0.2558, 0, 0.7148], ["Te", "2n", 0.2751, 0.5, 0.289]], "relaxed_in": "r²SCAN+rVV10", "before_relaxation": {"source": "a calculated one from the Alexandria database", "space_group": "P2/m", "cell": {"a": 8.074, "b": 4.632, "c": 8.548, "beta": 107.91}, "sites": [["K", "1a", 0, 0, 0], ["K", "1e", 0.5, 0.5, 0], ["Pb", "1f", 0, 0.5, 0.5], ["Pu", "1g", 0.5, 0, 0.5], ["Te", "2m", 0.2562, 0, 0.7117], ["Te", "2n", 0.2791, 0.5, 0.2938]]}}, "notes_on_the_results": {"notes": ["Through its 6 Te, Pb shares edges with 2 Pb and 4 Pu. Through its 6 Te, Pu shares edges with 4 Pb and 2 Pu. That count leaves out K.", "Spin–orbit coupling changes the gap by at most a third, and on average narrows the direct gaps by under a third of the least one, so the bands are taken not to be inverted by it.", "A run with spin–orbit coupling can settle in several states, so it was started both afresh and from the saved density of a run without the coupling. The start from the density gives the values with the coupling, since it ended 9 meV per Pu atom below the fresh start, which had a gap of 0.33 eV. These starts can't rule out a still lower state. Each run that read the density was on the DFT code, and its time includes a repeat of the run that saved it."]}, "run_times": {"relaxation_and_ground_state": ["The learned potential PET-OMat, first guess at the structure, which DFT may not use (8 atoms): 9 s on 4 vCPUs (AMD EPYC).", "r²SCAN+rVV10 single point, 6 runs (8 atoms, spin-polarised): from 86 s (54 k-points, light settings) to 6.0 min (48 k-points, light settings) on 4 vCPUs (Intel Xeon), summing to 19 min.", "r²SCAN+rVV10 single point, 8 runs (spin-polarised): from 27 s (16 atoms, 24 k-points, light settings) to 3.3 min (16 atoms, 25 k-points, light settings) on 16 vCPUs, summing to 11 min.", "r²SCAN+rVV10 relaxation, 4 runs (spin-polarised): from 48 s (8 atoms, 128 k-points, 2 steps) to 5.7 min (16 atoms, 64 k-points, 4 steps) on 16 vCPUs, summing to 11 min.", "r²SCAN+rVV10 single point with band energies, 3 runs (16 atoms, spin-polarised): from 5.2 min (64 k-points, bands at 48 k-points) to 24 min (64 k-points, bands at 89 k-points) on 16 vCPUs, summing to 35 min.", "r²SCAN+rVV10+SOC single point with band energies, 2 runs (16 atoms, 24 k-points): 14 min (bands at 11 k-points) and 23 min (with a search for the band edges over many further k-points) on 16 vCPUs.", "r²SCAN+rVV10+SOC single point with band energies, 2 runs (16 atoms, 24 k-points): 64 min (bands at 11 k-points) and 4.1 h (with a search for the band edges over many further k-points) on 4 vCPUs (Intel Xeon).", "Together these used 47 vCPU-hours."]}}